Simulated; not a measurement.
{"formula": "Zn4GaSn", "space_group": "F-43m", "property": "electric field gradients and quadrupole couplings", "method": {"name": "r²SCAN", "program": "dft", "known_error": "In our tests on 74 crystals, 83 quadrupole couplings of various elements lay typically 10% from the measured ones, and within 25% four times in five, though small ones can be far off."}, "notes": ["The gradients are for atoms at rest. Vzz is the tensor's principal value of largest size. A coupling is the size of eQVzz/h, for the isotope's tabulated quadrupole moment Q (Stone, IAEA, INDC(NDS)-0833, 2021).", "Spin–orbit coupling is left out, which can move the gradients at and beside Sn. In our tests it moved some heavy elements' by next to nothing, and Bi's in Bi₂Se₃ by over half.", "The remaining notes are on the crystal's structure and ground state.", "r²SCAN puts grey tin, the reference for Sn, about 0.1 eV per atom too far below white tin, the metal (against the real difference in Mehl et al., arXiv:2010.07168). So a metal's formation energy can be about 0.1 eV too high for each Sn atom, as our fit to measured intermetallics also finds, with a wide scatter. That changes its energy above the hull only where elemental Sn is a competing phase."], "values": {"sites": {"Zn": {"Vzz_1e21_V_per_m2": -3.12, "asymmetry": 0.0, "Vzz_axis": "along ⟨111⟩", "isotope": "67Zn", "quadrupole_coupling_size_MHz": 9.21, "highest_NQR_line_MHz": 2.76}, "Ga": {"Vzz_1e21_V_per_m2": 0.0}, "Sn": {"Vzz_1e21_V_per_m2": 0.0}}}, "structure": {"cell": {"a": 7.478}, "sites": [["Zn", "16e", 0.6256, 0.6256, 0.6256], ["Ga", "4a", 0, 0, 0], ["Sn", "4c", 0.25, 0.25, 0.25]], "relaxed_in": "r²SCAN", "starting_structure": "a calculated one from the Alexandria database"}, "ground_state": {"method": "r²SCAN", "program": "dft", "energy_above_hull_meV_per_atom": 169, "magnetic_order": "none"}, "notes_on_the_results": {"notes": ["Among the atoms of Zn, Vzz lies along 4 different directions."]}, "run_times": {"this_property": ["r²SCAN single point with electric field gradients, 2 runs (6 atoms): 23 s (16×16×16 k-mesh) and 26 s (12×12×12 k-mesh) on 4 vCPUs."]}}